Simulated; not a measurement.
{"formula": "Au4Sn5Bi", "space_group": "Immm", "property": "magnetic ground state among collinear orders", "method": {"name": "r²SCAN", "program": "dft", "known_error": "On metals with no moment on V to Ni or in an f shell in our tests, it told rightly whether a magnet has a net moment or is an antiferromagnet in 4 of 7, gave moments to 7 of 18 that have no magnetic order, and made weak magnets' moments several times too large. Its competing phases and elements may have used any of our builds. Put on one zero, their energies agreed within 0.13 meV per atom in nine of ten, but about one magnetic run in fifty ended in another state."}, "notes": ["The moments are spins alone, and a site's is that within a sphere whose radius is about 0.4 of its atom's shortest bond.", "The values with spin–orbit coupling rest on a further run, with no atom moved and the spins started along c. All the others leave it out."], "caution": "Some of these results are doubtful; see the notes after them.", "values": {"magnetic_order": "antiferromagnetic", "kind_of_order_is_decided_in_this_method": true, "net_moment_μB_per_formula_unit": 0.0, "site_moments_μB": {"Bi": [0.22, -0.22]}, "with_spin_orbit": {"sizes_of_spin_moments_μB": {"Bi": 0.0}}, "without_it_on_the_same_k_points": {"sizes_of_spin_moments_μB": {"Bi": 0.21}}, "list_of_orders": [{"order": "the ground state's order (spins opposed in none of the Bi–Bi pairs at 4.42 Å, all at 7.51 Å and half at 8.99 Å)", "energy_meV_per_magnetic_atom": -1.3}, {"order": "parallel spins", "energy_meV_per_magnetic_atom": 0}, {"order": "spins opposed in none of the Bi–Bi pairs at 4.42 Å, none at 7.51 Å and all at 8.99 Å", "energy_meV_per_magnetic_atom": 2.4}, {"order": "spins opposed in all of the Bi–Bi pairs at 4.42 Å, all at 7.51 Å and half at 8.99 Å", "energy_meV_per_magnetic_atom": 4.6}]}, "structure": {"cell": {"a": 4.413, "b": 7.51, "c": 15.747}, "sites": [["Au", "4g", 0, 0.2563, 0], ["Au", "4i", 0, 0, 0.2915], ["Sn", "2c", 0.5, 0.5, 0], ["Sn", "8l", 0, 0.2812, 0.1733], ["Bi", "2b", 0, 0.5, 0.5]], "relaxed_in": "r²SCAN", "starting_structure": "a calculated one from the Alexandria database"}, "ground_state": {"method": "r²SCAN", "program": "dft", "energy_above_hull_meV_per_atom": 97}, "notes_on_the_results": {"notes": ["By their coarse meshes of k-points, the list's energies can be several meV off.", "The crystal's relaxation began in space group C2/m with 10 atoms in the primitive cell, and ended within 0.03 Å of the higher symmetry of space group Immm.", "Spins are parallel out to 4.41 Å, and opposed in all of the Bi–Bi pairs at 7.51 Å and in all at 8.71 Å. The spins form alternating (0 1 −1) layers, 6.8 Å apart. DFT often gives a metal weak moments that the real one lacks, so this one's may not be real.", "This is the lowest state found from 11 collinear starts. The list's distances and energies, per Bi, are from rougher runs with fewer k-points, on the structure relaxed from parallel spins. With the two compared states relaxed and with the full k-points, this state lies 4.2 meV per Bi below parallel spins. The list leaves out further states, from +10.1 up.", "The moments vanish in a run with spin–orbit coupling, so the magnetic order that is given may exist only without it."]}}